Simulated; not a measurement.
{"formula": "Li2CaNpS4", "space_group": "I-4m2", "property": "band gap", "method": {"name": "HSE06, without phonons or spin–orbit coupling", "program": "dft", "known_error": "We have no test on such magnets, and in our tests on four magnetic dioxides of actinides HSE06 missed the measured gap by 0.3 eV on average."}, "notes": ["Whether the gap is direct is judged in the zone of the magnetic cell, which is twice as large as the crystal's primitive cell and folds its bands.", "HSE06 with spin–orbit coupling isn't set up here for magnets.", "Spin–orbit coupling, which is left out, splits a partly filled f shell, and may change this gap markedly.", "The remaining notes are on the crystal's structure and ground state.", "A partly filled 5f shell has several states in r²SCAN, and a calculation can end in one that is up to 0.1 eV per atom above the lowest, with another gap and another ranking of the magnetic orders.", "The ground state's moments on neptunium are the spins alone, without the orbital moments that spin–orbit coupling brings. The real moments on neptunium, and their order, may be quite different, or they may vanish.", "r²SCAN puts the filled 5f levels of neptunium too high and the empty ones too low, so the real gap may be much wider than r²SCAN's.", "r²SCAN can choose the wrong magnetic order, or give one to a crystal that really has none."], "caution": "The crystal's structure or ground state is in some doubt; see the notes after the results.", "values": {"band_gap_eV": 2.35, "gap_type": "direct", "least_direct_gap_eV": 2.35, "band_gap_with_spin_orbit_eV": null}, "structure": {"cell": {"a": 5.477, "c": 11.217}, "sites": [["Li", "2a", 0, 0, 0], ["Li", "2c", 0, 0.5, 0.25], ["Ca", "2b", 0, 0, 0.5], ["Np", "2d", 0, 0.5, 0.75], ["S", "4e", 0, 0, 0.2484], ["S", "4f", 0, 0.5, 0.5151]], "relaxed_in": "r²SCAN", "starting_structure": "a calculated one from the Alexandria database"}, "ground_state": {"method": "r²SCAN", "program": "dft", "energy_above_hull_meV_per_atom": 16, "band_gap_eV": 1.26, "magnetic_order": "antiferromagnetic"}, "notes_on_the_results": {"notes": ["The remaining notes are on the crystal's structure and ground state.", "In its magnetic order, a distortion shifts atoms by up to 0.07 Å, which is averaged out in the structure that is given."]}, "run_times": {"this_property": ["HSE06 single point with band energies, 2 runs (16 atoms, 24 k-points, bands at 4 k-points, spin-polarised): 5.7 to 7.8 min each on 16 vCPUs (Intel Xeon).", "PBEsol+U single point, 3 runs (16 atoms, 12 k-points, spin-polarised): 27 to 88 s each on 4 vCPUs (Intel Xeon), summing to 2.7 min.", "PBEsol+U search for the lowest filling of the orbitals (16 atoms, 12 k-points, spin-polarised, light settings): 5.0 min on 4 vCPUs (Intel Xeon).", "Together these used 4.1 vCPU-hours."]}}